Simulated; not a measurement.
{"formula": "SrMg4Ir", "space_group": "Pmma", "property": "orbital make-up of the electronic states", "method": {"name": "r²SCAN, with Löwdin's projections of the states", "program": "our DFT code", "known_error": "In our tests on 61 crystals, our DFT code and VASP agreed within 0.05 eV on a centre and 1 point on a share nine times in ten, but another choice of orbitals often changes a share by 10 to 60% of itself, and typically moves a centre by 0.1 eV, or by 0.3 for an early metal's d and 0.7 for a metal's p."}, "notes": ["Our DFT code projects the states on free atoms' orbitals, made orthogonal by Löwdin's method, and our own script averages over energy, so counts and shares are approximate.", "A shell's centre is the mean energy of the middle 80% of its filled states, over all its element's atoms, and its marks are the means around their 10% and 90% points. Its count includes its share of the bonds, so a formally empty shell has one too.", "Energies are from the Fermi level, and states are counted down to −12 eV. A shell may have gaps between its marks, so its centre is a mean and needn't be a level. Weight in a distant band can pull a mark far out, and the centre too.", "Densities of states are of both spins, and are converged to about 5%, except beside narrow peaks and in dips. Those at the Fermi level are averaged over about 0.1 eV, so beside a steep edge they take in its tail.", "The empty d shell of Sr is projected on for the shares, and not for the counts.", "The d shell of Sr is wide enough to take in part of the neighbours' states, so its weight at the Fermi level can be too high.", "These states are calculated without spin–orbit coupling, which would split Ir 5d."], "caution": "Some of these results are doubtful; see the notes after them.", "structure": {"cell": {"a": 8.76, "b": 4.292, "c": 7.796}, "sites": [["Sr", "2e", 0.25, 0, 0.4096], ["Mg", "2a", 0, 0, 0], ["Mg", "2f", 0.25, 0.5, 0.0317], ["Mg", "4j", 0.0753, 0.5, 0.7115], ["Ir", "2e", 0.25, 0, 0.8108]], "relaxed_in": "r²SCAN", "starting_structure": "a calculated one from the Alexandria database"}, "values": {"filled_shells": {"Ir 5d": {"electrons_per_atom": 8.9, "centre_eV": -2.24, "lower_mark_eV": -3.2, "upper_mark_eV": -1.2}}, "states_at_the_fermi_level_per_eV_per_atom": 0.48, "mean_states_per_eV_per_atom_in_ranges_from_the_fermi_level": {"−1.5 to 0 eV": 0.48, "−0.3 to 0 eV": 0.47, "0 to 0.3 eV": 0.55, "0 to 1.5 eV": 0.48}, "shares_at_the_fermi_level_percent": {"Sr 4d": 27, "Ir 5d": 14, "the rest": 59}, "states_at_the_fermi_level_per_eV_per_atom_of_its_element": {"Sr 4d": 0.78, "Ir 5d": 0.4}}, "ground_state": {"method": "r²SCAN", "program": "our DFT code", "energy_above_hull_meV_per_atom": 8, "magnetic_order": "none"}, "notes_on_the_results": {"notes": ["Within 1.5 eV of the Fermi level the density of states, per eV and atom and averaged over about 0.1 eV, is highest (0.62) at −1.45 eV. Within 1.5 eV of the Fermi level it is lowest (0.27) at the upper end of that range.", "The rest of the states lies in shells that aren't named, such as most elements' outer s, or in no orbital, as between the atoms. At the Fermi level it is so large that the named shells are a poor description. Most metals' empty p shells aren't projected on, so their neighbours' counts and shares take in part of that weight."]}, "run_times": {"this_property": ["Our DFT code, r²SCAN single point with density of states, 2 runs (12 atoms, 160 k-points, 1,080-point k-mesh for the density of states): 31 to 41 s each on 16 vCPUs (AMD EPYC).", "Of these, the runs added for the analysis of the shells (methods run: r²SCAN) used 11 vCPU-minutes.", "Of these, the runs added for the analysis of the Fermi level (methods run: r²SCAN) used 8.3 vCPU-minutes.", "A calculation may also rest on runs that weren't added for it."]}}